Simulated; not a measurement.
{"formula": "CaAg2Te2", "space_group": "P-3m1", "property": "electronic permittivity and Born charges", "method": {"name": "HSE06 perturbation theory, with the ions held, on the structure from r²SCAN+rVV10", "program": "dft", "known_error": "In our tests of HSE06 on 19 crystals without moments, the electronic permittivity was typically 2% from the measured one, and at worst 35% too low."}, "notes": ["The indices and the reflectance, at normal incidence, hold well below the gap and above the vibrations, and the polarisability is by Clausius and Mossotti's relation. A single permittivity is a mean over directions, and the single index and the reflectance follow from the mean electronic permittivity. The principal indices are listed lowest first, and the birefringence is their spread.", "Tensors have x along a and y in the plane of a and b, and a Born tensor is that of the atom at its site's listed position, with a row for each direction of the field.", "The structure's stability wasn't tested in HSE06.", "The values leave out spin–orbit coupling.", "The remaining notes are on the crystal's structure and ground state.", "r²SCAN+rVV10 puts Cu's and Ag's filled d levels too high, so such a compound's gap is typically 0.6 to 1.1 eV too narrow, and can close.", "With spin–orbit coupling a gap in r²SCAN+rVV10 is usually too narrow, so it needn't be nearer the real one than the gap without."], "caution": "Some of these results are doubtful; see the notes after them.", "structure": {"cell": {"a": 4.551, "c": 7.538}, "sites": [["Ag", "2d", "1/3", "2/3", 0.392], ["Ca", "1a", 0, 0, 0], ["Te", "2d", "1/3", "2/3", 0.7676]], "relaxed_in": "r²SCAN+rVV10", "starting_structure": "a calculated one from the Alexandria database"}, "values": {"electronic_permittivity": 7.6, "refractive_index": 2.76, "principal_refractive_indices": [2.724, 2.724, 2.824], "birefringence": 0.1, "reflectance_below_the_gap": 0.219, "electronic_polarisability_Å3_per_formula_unit": 22.2, "electronic_permittivity_tensor": [[7.42, 0, 0], [0, 7.42, 0], [0, 0, 7.98]], "born_charges_e": [{"site": "Ag", "mean": 1.14, "tensor": [[1.16, 0, 0], [0, 1.16, 0], [0, 0, 1.1]]}, {"site": "Ca", "mean": 2.61, "tensor": [[2.53, 0, 0], [0, 2.53, 0], [0, 0, 2.76]]}, {"site": "Te", "mean": -2.44, "tensor": [[-2.43, 0, 0], [0, -2.43, 0], [0, 0, -2.48]]}]}, "ground_state": {"method": "r²SCAN+rVV10", "program": "dft", "energy_above_hull_meV_per_atom": 23, "magnetic_order": "none"}, "notes_on_the_results": {"notes": ["Where the gap without exact exchange is narrow or closed, as it is here, HSE06's electronic permittivity can be far off."]}, "run_times": {"this_property": ["HSE06 single point (5 atoms, 75 k-points): 8 s on 16 vCPUs (AMD EPYC).", "HSE06 DFPT permittivity and Born charges with their ground state (5 atoms, 75 k-points, 600-point k-mesh for the field's response in a reduced basis, 1,568-point k-mesh for the sum of the electric susceptibility, 18-point k-mesh for the exact exchange in that response): 7.6 min on 16 vCPUs (AMD EPYC).", "Together these used 2.1 vCPU-hours."]}}